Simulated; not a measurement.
{"formula": "SrEu2NpO6", "space_group": "C2/m", "property": "Mössbauer parameters", "of": {"nucleus": "151Eu"}, "method": {"name": "r²SCAN", "program": "dft", "known_error": "In our tests its isomer shifts missed 26 measured ones by 1.3 mm/s on average, of a range of 14."}, "notes": ["The parameters are for atoms at rest. Velocities are for the γ ray of 21.54 keV. They are calculated without the U, on the structure and in the magnetic order that r²SCAN+U gave. The coupling is eQVzz, for the ground level's tabulated quadrupole moment Q of +903 mb (Stone, IAEA, INDC(NDS)-0833, 2021).", "The isomer shift is against EuF₃, from the density at the nucleus by a straight line that is fitted to the measured shifts of 26 sites. It spreads the shifts of Eu(II) about half as widely again as they are measured. For Eu(III) it has held only in oxides and a fluoride. Beside Cl and Br, r²SCAN left that ion partly divalent, and its shift 4 mm/s too low. We haven't compared this nucleus's calculated couplings with measured ones.", "Spin–orbit coupling is left out, which can move the gradients at and beside Eu and Np. In our tests it moved some heavy elements' by next to nothing, and Bi's in Bi₂Se₃ by over half.", "The gradients are those of the magnetic state, whose order, uneven filling of the orbitals or slight distortion can give a site a gradient or an asymmetry that the structure's symmetry forbids.", "In a metal, Eu that is really trivalent or of intermediate valence can come out too nearly divalent, with a shift that is several mm/s too low.", "The remaining notes are on the crystal's structure and ground state.", "One compound that might be among its lowest competing phases, Eu₄Np₃O₁₂ (structure by analogy, space group P1, with 19 atoms in its primitive cell), went uncalculated, so the energy above the hull may be too low.", "r²SCAN can make the volume of a compound of divalent Eu 5% too small. It also binds trivalent Eu too weakly, by about 0.6 eV for each Eu atom beyond its usual error, in our test against measurement.", "The ground state's moments on neptunium are the spins alone, without the orbital moments that spin–orbit coupling brings. The real moments on neptunium, and their order, may be quite different, or they may vanish.", "r²SCAN+U can choose the wrong magnetic order, or give one to a crystal that really has none."], "caution": "The crystal's structure or ground state is in some doubt; see the notes after the results.", "structure": {"cell": {"a": 10.676, "b": 6.049, "c": 5.984, "beta": 123.19}, "sites": [["Sr", "2a", 0, 0, 0], ["Eu", "4i", 0.2499, 0, 0.7067], ["Np", "2d", 0, 0.5, 0.5], ["O", "4i", 0.2849, 0, 0.1336], ["O", "8j", 0.0905, 0.2607, 0.3589]], "relaxed_in": "r²SCAN+U (U = 1 eV on Np)", "starting_structure": "a calculated one from the Open Quantum Materials Database"}, "values": {"sites": {"Eu": {"isomer_shift_mm_per_s": -6.3, "quadrupole_coupling_mm_per_s": null}}}, "ground_state": {"method": "r²SCAN+U", "program": "dft", "energy_above_hull_meV_per_atom": 96, "magnetic_order": "antiferromagnetic"}, "notes_on_the_results": {"notes": ["At Eu the calculation gives a quadrupole coupling eQVzz of −16.95 to −15.20 mm/s, from Vzz = −13.5 to −12.1 towards a neighbouring O and η = 0.86 to 0.90, with Vzz in 10²¹ V/m².", "No quadrupole coupling is given as a value, since the f shell isn't half full, and this calculation can't be relied on for which of its orbitals are filled.", "No hyperfine field is given, since in our tests at Eu and Gd its contact part was 3 to 8 times the whole measured field.", "The remaining notes are on the crystal's structure and ground state.", "Its Eu has a moment of about 6 μB, which marks it as trivalent, or nearly so. The real trivalent ion has no moment in its ground state, since its orbital moment, which is left out here, cancels its spin. r²SCAN+U also puts its one empty majority-spin 4f level at or just above the Fermi level, which closes any real gap or makes it far too narrow.", "In its magnetic order, a distortion shifts atoms by up to 0.02 Å, which is averaged out in the structure that is given.", "The electrons with a U may settle in several states, and this is the lowest that a search found in this cell.", "r²SCAN puts europium's filled 4f states too high, which often closes a gap. In that functional the crystal's electrons nearly fill whole bands, so the real one may well be a semiconductor."]}, "run_times": {"this_property": ["r²SCAN single point (20 atoms, 32 k-points, spin-polarised): 4.0 min on 16 vCPUs (AMD EPYC).", "r²SCAN single point (20 atoms, 288 k-points, spin-polarised): 45 min on 32 vCPUs (Intel Xeon).", "r²SCAN single point, with its SCF unconverged (20 atoms, 288 k-points, spin-polarised): 20 min on 16 vCPUs (Intel Xeon).", "r²SCAN single point with electric field gradients, with its SCF unconverged, 4 runs (20 atoms, spin-polarised): from 6.7 min (288 k-points) to 25 min (600 k-points) on 16 vCPUs, summing to 67 min.", "r²SCAN single point with electric field gradients, 2 runs (20 atoms, spin-polarised): 31 min (600 k-points) and 33 min (288 k-points) on 32 vCPUs.", "Together these used 82 vCPU-hours."]}}